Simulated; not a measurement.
{"formula": "RaCuFeCmO5", "space_group": "P4mm", "property": "effective masses", "method": {"name": "r²SCAN+U without spin–orbit coupling or phonons, as the bare bands' conductivity masses, averaged over each edge's carriers at 300 K", "program": "The DFT code and BoltzTraP2 26.3.1"}, "notes": ["A carrier's mass is the harmonic mean over directions.", "The distance to the next band is the least at one k-point, among the states within 0.1 eV of the edge.", "The masses are averaged over magnetic domains.", "The moments are held in their order, which a real crystal may have lost at 300 K. Another order, even of nearly the same energy, can halve or double a heavy mass.", "Values are capped at 50 mₑ. A heavier mass is only rough, and the interpolation's noise can make it far too light.", "These masses can depend strongly on the U, and with the same U two codes differed by a quarter in one of our tests. Real carriers in such a crystal may hop as small polarons, which are left out.", "In reality an actinide's 5f bands are much changed by spin–orbit coupling and by correlation, which are left out, so the figures for any edge that is made of them are only a rough guide.", "The remaining notes are on the crystal's structure and ground state.", "Nearly all the compounds of Cm and Ra from which the hull is built are copies of like elements' compounds, so a missing competing phase is likelier than usual.", "With spin–orbit coupling a gap in r²SCAN+U is usually too narrow, so it needn't be nearer the real one than the gap without.", "r²SCAN+U can choose the wrong magnetic order, or give one to a crystal that really has none."], "caution": "Some of these results are doubtful; see the notes after them.", "values": {"electron_mass_mₑ": 1.0, "electron_masses_by_direction_mₑ": {"in the ab plane": 0.69, "along c": "over 50"}, "electron_density_of_states_mass_mₑ": 2.4, "effective_density_of_conduction_states_at_300_K_per_cm3": 9.1e+19, "distance_to_the_next_conduction_band_of_its_spin_eV": 1.89, "hole_mass_mₑ": 3.0, "hole_masses_by_direction_mₑ": {"in the ab plane": 2.1, "along c": 38}, "hole_density_of_states_mass_mₑ": 3.5, "effective_density_of_valence_states_at_300_K_per_cm3": 1.7e+20, "distance_to_the_next_valence_band_of_its_spin_eV": 0.5}, "structure": {"cell": {"a": 3.927, "c": 7.951}, "sites": [["Ra", "1a", 0, 0, 0], ["Cu", "1b", 0.5, 0.5, 0.2637], ["Fe", "1b", 0.5, 0.5, 0.72], ["Cm", "1a", 0, 0, 0.4749], ["O", "1b", 0.5, 0.5, 0.952], ["O", "2c", 0.5, 0, 0.2844], ["O", "2c", 0.5, 0, 0.6585]], "relaxed_in": "r²SCAN+U (U = 2.5 eV on Fe)", "starting_structure": "a guess, made by putting other elements into another crystal's structure, with its cell estimated from like compounds, by learned potentials and a fit to DFT's volumes"}, "ground_state": {"method": "r²SCAN+U", "program": "dft", "energy_above_hull_meV_per_atom": 0, "magnetic_order": "antiferromagnetic"}, "notes_on_the_results": {"notes": ["Spin–orbit coupling, which is left out, takes much of r²SCAN+U's gap, so the real masses may be far from these, and even several times lighter.", "Electrons: 0.69 mₑ in the ab plane and 1900 along c, with a harmonic mean of 1.03. Their density-of-states mass, with all bands and valleys, is 2.36 mₑ. At the edge's own wavevector, the next band of its spin lies 2.02 eV higher. Among the states within 0.1 eV of the edge, that vertical distance falls to about 1.89 eV.", "The gap of these bands, 0.15 eV, is well under HSE06's, 2.23, so their edges may be other states than the real ones, or have other shapes.", "The real crystal may be a metal, without these band edges.", "The magnetic cell is twice as large as the crystal's primitive cell. That folds the bands, so the next band can be the same one, brought from another wavevector.", "The remaining notes are on the crystal's structure and ground state.", "The crystal has moments on Cu, which has no U, and in our tests on such compounds so narrow a gap in r²SCAN+U was typically a seventh of HSE06's."], "on_the_method": {"known_error": "We have no test on magnets or on bands as narrow as its holes', whose masses depend strongly on the functional and the U, and whose real carriers often hop as small polarons."}}, "run_times": {"this_property": ["r²SCAN+U single point with band energies, 5 runs (18 atoms, 147 k-points, spin-polarised): from 68 s (bands at 48 k-points) to 3.5 min (bands at 259 k-points) on 16 vCPUs, summing to 10 min.", "BoltzTraP2, band interpolation and Boltzmann transport (18 atoms, 6 bands, 536 irreducible k-points): 7 s on 4 vCPUs (AMD EPYC).", "Together these used 2.8 vCPU-hours."]}}